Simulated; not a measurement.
{"material": "amorphous SiO₂/largely crystalline HfO₂ with an oxide layer of 50% Be and 50% Nb", "family": "dipole layers between amorphous silica and largely crystalline hafnia", "design": {"dopant": "Nb", "codopant": "Be", "share": 50}, "added_cations_1e14_per_cm2": {"Be": 3.63, "Nb": 3.63}, "method": "Learned potentials made this structure. NEP89 quenched the two films, and PET-MAD relaxed them, and then, with every mass set to 25 u, melted the middle of the stack at 5000 K, held it at 3200 K for 4.5 ps, cooled it to 1400 K in 9 ps and then to 100 K, and relaxed it. r²SCAN at 500 eV (PAW, Γ point, dipole correction) then relaxed it for up to 12 steps, towards 0.12 eV/Å. Atoms tagged 0 stayed where the potentials put them, and those tagged 2 moved as one body. The undoped stacks' and crystalline oxides' values were calculated beforehand in the DFT code, with the same PAW files. A threshold shift is the vacuum step of a blank, which is the same stack with a layer of HfO₂, less this stack's.", "check_against_measurements": "This method missed its check: for six elements, differences between mean shifts were 0.32 V off, where 0.25 was allowed and predicting no change gives 0.44. That supports a large change's direction, and not its size. The other quantities are unchecked. No measured shift was compared for Be. No measured shift was compared for Nb.", "limits": "There is no silicon channel, gate metal or fixed charge, and the layer was put at the interface by hand. The potentials have no explicit long-range electrostatics. PET-MAD's energies favour large dipoles more than r²SCAN's do, so it probably exaggerates differences between layers. The slab's free faces can set its gap. The melt's height is fixed by an assumed volume for each oxide, which the added thickness mostly repeats.", "note": "This is one small glass. Its step scatters from glass to glass by 0.6 to 1.2 V, depending on the layer, so only the mean of many is a prediction. A state's shares are as the DFT code divides it among the atoms, and another division would give other shares.", "zero_of_the_shifts": "The blank only adds HfO₂ to HfO₂, which should shift nothing, yet its vacuum step lies 0.26 ± 0.05 V from that of the stack with no layer, for an unknown cause. So the zero of these shifts is unsure by about that much, and those from the blank were mostly more negative than the measured ones. This layer's mean shift is negative from the blank and positive from the stack with no layer, so the calculation doesn't show which way it moves a threshold.", "threshold_shift_of_all_cells_V": {"mean": -0.103, "standard_error": 0.074, "cells": 126, "mean_from_the_stack_with_no_layer": 0.166}, "r2SCAN": {"vacuum_step_hafnia_less_silica_eV": -2.222, "slab_gap_eV": 2.891, "highest_filled_state_shares": {"Si": 0.03, "O": 0.95, "Hf": 0.0, "Be": 0.01, "Nb": 0.0}, "lowest_empty_state_shares": {"Si": 0.0, "O": 0.32, "Hf": 0.06, "Be": 0.0, "Nb": 0.62}, "threshold_shift_V": 0.749, "largest_force_left_eV_per_angstrom": 1.058, "dopants": {"Be": {"effective_coordination_number": 2.94, "oxygen_bond_angstrom": 1.544, "share_of_its_oxygens_on_Si": 0.6, "share_of_its_oxygens_on_Hf": 0.7}, "Nb": {"effective_coordination_number": 4.55, "oxygen_bond_angstrom": 1.912, "share_of_its_oxygens_on_Si": 0.31, "share_of_its_oxygens_on_Hf": 0.62}}, "Si_O_Si_bridges": 39, "oxygens_on_one_Si": 18, "O_O_bonds": 0}, "structure_from_the_learned_potentials": {"cell_angstrom": [10.5, 10.5, 29.0], "elements": "Si Si O O O O O Si O O Si O O O Si O O O Si O O Si Si O O O O Si O O O O Si O Si O Si O Si O O O O O Si O Si Si Si O O Si Si O O O O O O Si O O O O O Si O Si Si O Si O O O O Hf O Hf Hf Hf O O O O O O Hf Hf Hf O O O Hf Hf Hf O O O O O Hf O O O O Hf Hf O O Hf O Hf O O O Hf Hf O O O Hf Hf O O Hf O Hf Hf O Hf O Hf O O O O O O O O O O O O O O O O Be O O O O Be Be O Nb O O O Nb Nb Nb O O Be", "tags": "0001110101000000110010010001101100011110110111111000000001011011000101102221221221121121121221121121222211112222121212121211112221221111111122221111111111111111111111", "positions_angstrom": [[7.484, 8.54, 6.379], [7.099, 0.85, 6.368], [1.597, 6.34, 6.037], [5.733, 9.234, 11.886], [2.678, 5.318, 12.601], [8.355, 10.234, 11.676], [4.735, 9.194, 9.046], [2.2, 10.33, 11.194], [6.748, 2.186, 5.501], [9.697, 3.059, 11.702], [2.865, 2.581, 6.504], [6.34, 3.605, 7.612], [8.898, 7.745, 6.426], [1.711, 3.65, 6.067], [1.023, 4.974, 6.678], [5.766, 0.5, 7.267], [7.816, 5.371, 14.497], [7.189, 3.555, 12.564], [5.43, 6.338, 6.142], [4.28, 2.982, 5.864], [6.181, 1.158, 12.141], [6.027, 9.98, 8.518], [9.657, 0.68, 8.198], [9.81, 4.694, 9.757], [5.428, 6.012, 7.758], [2.886, 7.628, 7.994], [1.308, 4.886, 8.28], [3.856, 4.291, 12.041], [1.393, 6.26, 10.53], [9.919, 5.189, 6.486], [6.659, 0.209, 9.788], [9.601, 8.034, 11.214], [6.574, 5.019, 8.394], [10.076, 2.051, 8.992], [5.82, 3.424, 6.071], [1.387, 3.239, 10.29], [6.766, 10.36, 11.354], [5.238, 5.178, 12.132], [10.402, 4.894, 16.35], [6.456, 7.503, 5.713], [2.754, 1.111, 10.351], [8.017, 5.788, 11.885], [7.07, 8.876, 7.927], [10.46, 4.141, 14.975], [6.753, 4.837, 11.583], [6.552, 4.686, 9.976], [6.567, 5.833, 15.38], [4.381, 9.238, 12.849], [9.686, 9.589, 10.906], [3.097, 2.569, 8.103], [2.08, 8.963, 5.907], [1.762, 10.338, 6.738], [2.645, 7.499, 6.389], [8.332, 1.097, 7.387], [2.472, 10.2, 8.182], [7.482, 9.965, 5.567], [10.321, 6.966, 8.437], [2.499, 8.95, 10.373], [4.007, 6.961, 5.7], [0.488, 5.776, 9.346], [3.195, 10.312, 12.486], [2.395, 1.121, 5.983], [9.538, 10.011, 9.325], [3.807, 3.564, 10.593], [0.201, 0.15, 7.067], [9.241, 6.435, 7.316], [7.943, 5.784, 8.007], [10.27, 3.177, 10.2], [3.154, 8.936, 8.915], [0.58, 10.323, 11.455], [2.758, 2.609, 9.735], [5.884, 4.93, 5.415], [5.611, 4.164, 21.569], [5.613, 7.664, 21.562], [8.138, 0.67, 21.763], [10.278, 7.974, 19.552], [8.135, 7.668, 21.76], [4.354, 0.664, 23.146], [5.674, 0.719, 19.507], [9.604, 4.166, 23.158], [2.884, 7.661, 21.753], [4.107, 10.442, 18.404], [4.003, 5.052, 18.45], [0.364, 0.677, 21.565], [8.851, 2.224, 14.178], [9.74, 5.826, 19.584], [4.356, 4.162, 23.151], [9.183, 4.303, 13.3], [3.372, 6.67, 14.172], [5.644, 2.416, 23.526], [9.92, 6.428, 16.168], [0.36, 4.164, 21.575], [9.604, 7.667, 23.147], [8.013, 5.753, 18.328], [0.292, 4.15, 19.375], [3.205, 2.41, 23.581], [8.432, 7.666, 18.667], [9.289, 1.496, 16.776], [0.396, 9.419, 23.509], [8.92, 9.278, 16.397], [1.772, 9.415, 22.042], [0.362, 7.663, 21.564], [2.888, 0.667, 21.755], [3.205, 9.412, 23.567], [7.071, 6.482, 16.766], [7.521, 9.252, 17.895], [5.5, 4.098, 19.466], [6.65, 9.503, 19.804], [8.454, 5.922, 23.579], [9.608, 0.668, 23.149], [5.615, 0.674, 21.567], [1.768, 2.414, 22.055], [9.316, 9.839, 19.128], [5.644, 9.415, 23.514], [3.163, 4.955, 15.29], [7.02, 5.916, 22.051], [2.915, 1.592, 18.158], [8.136, 4.167, 21.772], [1.963, 7.55, 15.203], [3.206, 5.917, 23.577], [0.245, 0.632, 19.458], [7.023, 9.419, 22.05], [9.582, 2.477, 19.464], [5.666, 4.496, 15.615], [8.107, 2.435, 18.103], [6.872, 2.412, 19.935], [4.353, 7.661, 23.141], [1.768, 5.911, 22.054], [8.457, 9.418, 23.578], [0.286, 8.206, 16.043], [0.395, 5.919, 23.525], [7.02, 2.418, 22.057], [6.777, 5.677, 19.886], [0.241, 9.956, 14.826], [5.737, 8.911, 16.911], [1.248, 9.421, 20.009], [4.373, 2.381, 19.367], [1.653, 2.482, 19.714], [3.582, 7.749, 17.991], [7.59, 0.091, 14.42], [8.456, 2.417, 23.585], [5.644, 5.916, 23.518], [0.396, 2.414, 23.528], [2.885, 4.163, 21.769], [3.715, 7.784, 12.635], [3.345, 2.39, 16.44], [0.9, 7.738, 17.906], [5.388, 6.956, 14.913], [5.446, 8.524, 15.4], [1.286, 0.591, 17.804], [1.804, 5.872, 19.849], [6.952, 0.793, 17.897], [10.4, 5.813, 12.631], [1.297, 5.798, 11.934], [9.321, 6.682, 11.802], [5.767, 2.084, 14.939], [7.002, 1.824, 13.661], [9.361, 4.221, 17.527], [4.768, 9.414, 14.408], [3.919, 3.186, 13.265], [9.257, 0.475, 15.217], [2.607, 6.232, 18.192], [4.204, 3.43, 15.136], [1.207, 4.848, 17.453], [6.825, 3.97, 17.944], [4.426, 9.031, 17.759]]}, "structure_after_r2SCAN": {"cell_angstrom": [10.5, 10.5, 29.0], "elements": "Si Si O O O O O Si O O Si O O O Si O O O Si O O Si Si O O O O Si O O O O Si O Si O Si O Si O O O O O Si O Si Si Si O O Si Si O O O O O O Si O O O O O Si O Si Si O Si O O O O Hf O Hf Hf Hf O O O O O O Hf Hf Hf O O O Hf Hf Hf O O O O O Hf O O O O Hf Hf O O Hf O Hf O O O Hf Hf O O O Hf Hf O O Hf O Hf Hf O Hf O Hf O O O O O O O O O O O O O O O O Be O O O O Be Be O Nb O O O Nb Nb Nb O O Be", "tags": "0001110101000000110010010001101100011110110111111000000001011011000101102221221221121121121221121121222211112222121212121211112221221111111122221111111111111111111111", "positions_angstrom": [[7.484, 8.54, 6.379], [7.099, 0.85, 6.368], [1.597, 6.34, 6.037], [5.842, 9.316, 11.872], [2.755, 5.405, 12.599], [8.419, 10.346, 11.66], [4.735, 9.194, 9.046], [2.221, 10.366, 11.163], [6.748, 2.186, 5.501], [9.744, 2.994, 11.644], [2.865, 2.581, 6.504], [6.34, 3.605, 7.612], [8.898, 7.745, 6.426], [1.711, 3.65, 6.067], [1.023, 4.974, 6.678], [5.766, 0.5, 7.267], [8.176, 5.293, 14.486], [7.27, 3.603, 12.55], [5.43, 6.338, 6.142], [4.28, 2.982, 5.864], [6.238, 1.259, 12.095], [6.027, 9.98, 8.518], [9.657, 0.68, 8.198], [9.848, 4.706, 9.782], [5.428, 6.012, 7.758], [2.886, 7.628, 7.994], [1.308, 4.886, 8.28], [3.896, 4.365, 12.017], [1.444, 6.293, 10.503], [9.919, 5.189, 6.486], [6.684, 0.251, 9.755], [9.643, 8.11, 11.272], [6.574, 5.019, 8.394], [10.076, 2.051, 8.992], [5.82, 3.424, 6.071], [1.425, 3.233, 10.275], [6.837, 10.464, 11.319], [5.294, 5.217, 12.154], [10.79, 4.694, 16.043], [6.456, 7.503, 5.713], [2.831, 1.133, 10.353], [8.038, 5.878, 11.851], [7.07, 8.876, 7.927], [10.848, 3.961, 14.653], [6.818, 4.88, 11.575], [6.562, 4.697, 9.982], [6.909, 5.868, 15.254], [4.419, 9.178, 12.648], [9.732, 9.649, 10.904], [3.097, 2.569, 8.103], [2.08, 8.963, 5.907], [1.762, 10.338, 6.738], [2.645, 7.499, 6.389], [8.332, 1.097, 7.387], [2.472, 10.2, 8.182], [7.482, 9.965, 5.567], [10.321, 6.966, 8.437], [2.467, 8.976, 10.357], [4.007, 6.961, 5.7], [0.514, 5.794, 9.343], [3.241, 10.279, 12.442], [2.395, 1.121, 5.983], [9.552, 10.01, 9.322], [3.838, 3.59, 10.606], [0.201, 0.15, 7.067], [9.241, 6.435, 7.316], [7.943, 5.784, 8.007], [10.314, 3.176, 10.156], [3.154, 8.936, 8.915], [0.612, 10.412, 11.435], [2.801, 2.624, 9.726], [5.884, 4.93, 5.415], [6.118, 3.964, 21.202], [6.12, 7.464, 21.195], [8.645, 0.471, 21.396], [10.824, 7.751, 19.169], [8.642, 7.469, 21.393], [4.861, 0.464, 22.779], [6.154, 0.518, 19.14], [10.111, 3.966, 22.791], [3.391, 7.461, 21.386], [4.521, 10.271, 18.127], [4.557, 4.913, 18.132], [0.871, 0.477, 21.198], [8.918, 2.206, 14.125], [10.194, 5.593, 19.263], [4.863, 3.962, 22.784], [9.362, 4.25, 13.199], [3.724, 6.816, 13.973], [6.151, 2.216, 23.159], [10.272, 6.221, 15.93], [0.867, 3.964, 21.208], [10.111, 7.467, 22.78], [8.517, 5.564, 17.981], [0.801, 3.988, 19.029], [3.712, 2.21, 23.214], [8.963, 7.456, 18.372], [9.773, 1.244, 16.497], [0.903, 9.219, 23.142], [9.161, 9.09, 15.992], [2.28, 9.215, 21.675], [0.869, 7.463, 21.197], [3.395, 0.467, 21.388], [3.712, 9.212, 23.2], [7.403, 6.571, 16.636], [7.877, 8.916, 17.566], [6.007, 3.919, 19.116], [7.09, 9.275, 19.458], [8.962, 5.722, 23.212], [10.115, 0.468, 22.782], [6.122, 0.474, 21.2], [2.276, 2.214, 21.688], [9.787, 9.601, 18.74], [6.151, 9.215, 23.146], [3.498, 5.318, 15.596], [7.527, 5.717, 21.684], [3.323, 1.412, 17.914], [8.643, 3.968, 21.405], [2.14, 7.568, 14.734], [3.713, 5.717, 23.21], [0.666, 0.405, 19.098], [7.53, 9.219, 21.683], [10.082, 2.277, 19.123], [5.956, 4.581, 15.492], [8.578, 2.23, 17.806], [7.372, 2.211, 19.582], [4.86, 7.462, 22.774], [2.275, 5.712, 21.687], [8.964, 9.218, 23.211], [0.545, 8.07, 15.702], [0.902, 5.719, 23.158], [7.527, 2.218, 21.69], [7.301, 5.478, 19.544], [0.437, 9.892, 14.472], [6.064, 8.859, 16.575], [1.738, 9.228, 19.646], [4.898, 2.21, 18.977], [2.154, 2.263, 19.409], [3.968, 7.604, 17.589], [7.625, 0.101, 14.304], [8.964, 2.217, 23.218], [6.151, 5.716, 23.151], [0.903, 2.214, 23.161], [3.392, 3.963, 21.402], [3.882, 7.715, 12.264], [3.496, 2.536, 16.32], [1.325, 7.584, 17.464], [5.872, 6.966, 14.599], [5.752, 8.451, 15.134], [1.741, 0.383, 17.47], [2.301, 5.675, 19.343], [7.458, 0.547, 17.58], [10.462, 5.865, 12.577], [1.376, 5.913, 11.934], [9.351, 6.737, 11.81], [5.798, 2.135, 14.918], [7.072, 1.851, 13.651], [9.781, 3.985, 17.193], [4.646, 9.008, 14.261], [3.926, 3.347, 13.327], [9.46, 0.344, 14.927], [3.145, 5.969, 17.585], [4.4, 3.614, 15.126], [1.581, 4.598, 17.109], [7.308, 3.788, 17.586], [4.771, 8.903, 17.414]]}, "run_times": ["melt and quench of 2 cells with the learned potential PET-MAD, 64 runs (166 atoms): 3,505 to 8,430 s each on 4 vCPUs (AMD EPYC).", "r²SCAN relaxation, 128 runs (166 atoms): 115 to 928 s each on 16 vCPUs (AMD EPYC, Intel Xeon).", "HSE06 single point, 4 runs (166 atoms): 408 to 660 s each on 16 vCPUs (AMD EPYC, Intel Xeon)."]}